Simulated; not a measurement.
{"formula": "Zr2CoIr", "space_group": "Amm2", "property": "electric field gradients and quadrupole couplings", "method": {"name": "r²SCAN", "program": "dft", "known_error": "These runs use the DFT code's usual PAW data, as the ground state did."}, "notes": ["The gradients are for atoms at rest. Vzz is the tensor's principal value of largest size. A coupling is the size of eQVzz/h, for the isotope's tabulated quadrupole moment Q (Stone, IAEA, INDC(NDS)-0833, 2021). A site's number counts its element's sites in the structure's order.", "Spin–orbit coupling is left out, which can move the gradients at and beside Ir. In our tests it moved some heavy elements' by next to nothing, and Bi's in Bi₂Se₃ by over half.", "The gradients are those of the magnetic state, whose order, uneven filling of the orbitals or slight distortion can give a site a gradient or an asymmetry that the structure's symmetry forbids. Where it makes a site's atoms differ, the largest is given. An NQR line leaves out the hyperfine field of that order, which would split it.", "The remaining notes are on the crystal's structure and ground state.", "r²SCAN puts the magnetic metals Cr, Fe and Co too low in energy beside many of their compounds, so one that has been made can seem unstable, most of all where that element is among its competing phases.", "r²SCAN can give a metal moments that are too large, or that the real one lacks, and can choose the wrong order."], "caution": "Some of these results are doubtful; see the notes after them.", "structure": {"cell": {"a": 4.306, "b": 3.328, "c": 9.807}, "sites": [["Zr", "2a", 0, 0, 0], ["Zr", "2b", 0.5, 0, 0.2831], ["Co", "2a", 0, 0, 0.7313], ["Ir", "2b", 0.5, 0, 0.5586]], "relaxed_in": "r²SCAN", "starting_structure": "a calculated one from the Alexandria database"}, "values": {"sites": {"Zr1": {"Vzz_1e21_V_per_m2": 3.65, "asymmetry": 0.7, "isotope": "91Zr", "quadrupole_coupling_size_MHz": 15.6, "highest_NQR_line_MHz": 4.32}, "Zr2": {"Vzz_1e21_V_per_m2": -2.88, "asymmetry": 0.2, "isotope": "91Zr", "quadrupole_coupling_size_MHz": 12.3, "highest_NQR_line_MHz": 3.65}, "Co": {"Vzz_1e21_V_per_m2": 3.58, "asymmetry": 0.44, "isotope": "59Co", "quadrupole_coupling_size_MHz": 36.4, "highest_NQR_line_MHz": 7.63}, "Ir": {"Vzz_1e21_V_per_m2": -23.7, "asymmetry": 0.45, "Vzz_axis": "along a", "isotope": "191Ir", "quadrupole_coupling_size_MHz": 469, "highest_NQR_line_MHz": 242}}}, "ground_state": {"method": "r²SCAN", "program": "dft", "energy_above_hull_meV_per_atom": 84, "magnetic_order": "antiferromagnetic"}, "notes_on_the_results": {"notes": ["By Löwdin's projections in the DFT code, Ir's d orbitals hold 8.07 electrons, and dxy + dx²−y² − (dxz + dyz)/2 − dz² is +0.03, with z along the axis of Vzz. These counts move charge from anions to cations, so they compare only between sites with like neighbours, and to about 0.03 electron. A positive imbalance makes Vzz more positive, but uneven p orbitals, which aren't counted, often outweigh it.", "The gradient at Ir is less sure than the known error says.", "At Zr1, Zr2 and Co, a coarser mesh of k-points may change the gradient by up to a quarter, or by 0.04 × 10²¹ V/m² where it is small.", "The remaining notes are on the crystal's structure and ground state.", "The crystal lies 84 meV per atom above another structure of this formula, one built by analogy in space group Fm-3m."]}, "run_times": {"this_property": ["r²SCAN single point with electric field gradients (8 atoms, 2,808 k-points, spin-polarised): 69 s on 16 vCPUs (Intel Xeon).", "r²SCAN single point with electric field gradients on a coarser k-mesh as a check (8 atoms, 1,350 k-points, spin-polarised): 69 s on 16 vCPUs (Intel Xeon).", "r²SCAN single point (8 atoms, 648 k-points, spin-polarised): 2.1 min on 16 vCPUs (Intel Xeon).", "Together these used 70 vCPU-minutes."]}}